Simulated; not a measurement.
{"formula": "Ge7Si9", "space_group": "P1", "property": "spin–orbit splittings at the band edges", "method": {"name": "r²SCAN with spin–orbit coupling", "program": "dft", "known_error": "In our tests on 11 semiconductors with no atom heavier than tellurium, r²SCAN's split-off energies were typically 5% under the measured ones (in Carrier and Wei, arXiv:cond-mat/0403409), while its gaps are usually too narrow, and its spin splittings have had only one test against measurement (Sakano et al., arXiv:1205.3005)."}, "notes": ["The bands, and so the gap, were made self-consistent with spin–orbit coupling, with no atom moved.", "Coordinates of k are in the reciprocal axes of the conventional cell."], "structure": {"cell": {"a": 7.827, "b": 7.83, "c": 11.069, "alpha": 89.99, "beta": 89.99, "gamma": 90}, "sites": [["Ge", "1a", 0, 0, 0], ["Ge", "1a", 0.0001, 0.004, 0.4937], ["Ge", "1a", 0.0028, 0.5059, 0.4951], ["Ge", "1a", 0.2485, 1, 0.6246], ["Ge", "1a", 0.2507, 0.2586, 0.7467], ["Ge", "1a", 0.4951, 0.2587, 0.3729], ["Ge", "1a", 0.4982, 0.7546, 0.8748], ["Ge", "1a", 0.4992, 0.0001, 0.4965], ["Ge", "1a", 0.502, 0.2548, 0.8774], ["Ge", "1a", 0.7468, 0.5058, 0.6237], ["Ge", "1a", 0.7507, 0.0039, 0.6263], ["Ge", "1a", 0.7504, 0.5097, 0.1217], ["Ge", "1a", 0.7522, 0.2531, 0.2472], ["Ge", "1a", 0.9972, 0.2586, 0.8746], ["Si", "1a", 0.0008, 0.751, 0.8724], ["Si", "1a", 0.0026, 0.5092, 0.9985], ["Si", "1a", 0.0035, 0.2551, 0.3702], ["Si", "1a", 0.2469, 0.2556, 0.2448], ["Si", "1a", 0.247, 0.751, 0.7492], ["Si", "1a", 0.2487, 0.5059, 0.1231], ["Si", "1a", 0.2503, 0.754, 0.2471], ["Si", "1a", 0.2521, 0.5096, 0.622], ["Si", "1a", 0.2521, 0.0039, 0.1254], ["Si", "1a", 0.4966, 0.5058, 0.0009], ["Si", "1a", 0.4966, 0.5096, 0.4977], ["Si", "1a", 0.499, 0.0035, 0.0024], ["Si", "1a", 0.499, 0.7513, 0.3705], ["Si", "1a", 0.7468, 0.0003, 0.1243], ["Si", "1a", 0.7486, 0.2559, 0.7493], ["Si", "1a", 0.7486, 0.7565, 0.2494], ["Si", "1a", 0.7522, 0.7536, 0.7515], ["Si", "1a", 0.9999, 0.7548, 0.3681]], "relaxed_in": "r²SCAN", "starting_structure": "a calculated one from the Open Quantum Materials Database"}, "values": {"r²SCAN_gap_without_the_coupling_eV": 0.69, "r²SCAN_gap_with_the_coupling_eV": 0.64, "valence_top_at": "Γ", "conduction_bottom_at": "zone-boundary point k = (0, 0, 0.5)", "valence_split_off_energy_eV": 0.16, "valence_spin_splitting_meV": 0, "valence_spin_splitting_coefficient_α_eV_Å": "under 0.05", "conduction_spin_splitting_meV": 0, "conduction_spin_splitting_coefficient_α_eV_Å": "under 0.05"}, "ground_state": {"method": "r²SCAN", "program": "dft", "energy_above_hull_meV_per_atom": 9, "magnetic_order": "none"}, "notes_on_the_results": {"notes": ["Without the coupling, the valence edge at Γ has three levels within 30 meV. With it, the second pair of levels there lies 21 meV lower than the first, and the third 173 meV lower. That fits one threefold level which the crystal field has split, with a split-off energy of 162 meV, though the levels' orbitals weren't examined.", "Without the coupling, the conduction edge isn't a threefold level that lies clear of the other bands, so it gets no split-off energy.", "Spins at the valence edge: the band's two branches lie within 1 meV of each other. Near Γ they have no splitting that is linear in k, or one with a coefficient under 0.05 eV Å. The fit gives about 0.011, which is too small to be resolved here.", "Spins at the conduction edge: the band's two branches lie within 1 meV of each other. Near the zone-boundary point k = (0, 0, 0.5) they have no splitting that is linear in k, or one with a coefficient under 0.05 eV Å. The fit gives about 0.006, which is too small to be resolved here.", "The remaining notes are on the crystal's structure and ground state.", "At its size, the gap in r²SCAN is typically 20 to 40% too narrow, by our tests, and can be under half the real one."]}, "run_times": {"this_property": ["r²SCAN+SOC single point with band energies (32 atoms, 24 k-points, with a search for the band edges over many further k-points): 4.6 min on 16 vCPUs (AMD EPYC)."]}}